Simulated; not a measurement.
{"formula": "C3H15Cl3MnNO3P", "space_group": "P2_1", "property": "Bader charges", "method": {"name": "r²SCAN+rVV10, with Bader's analysis of the density", "program": "our DFT code", "known_error": "In our tests on over 100 crystals, our DFT code's and VASP's mean charges of an element differed by 0.01 e in the median, and by about 0.3 e at most, in perchlorates, where our DFT code's match a calculation with all the electrons."}, "notes": ["Sites are numbered by element in the order of the structure's list, and are given only where an element's atoms differ by 0.05 e or more.", "A Bader charge is not an oxidation state: in a salt it's usually smaller, and in an alloy it also counts how the atoms share the space.", "Our own script averages the atoms' charges, and gives any maximum of the density on a bond between two like atoms of a non-metal or metalloid to those atoms.", "The remaining notes are on the crystal's structure and ground state.", "Without a U, the gap in r²SCAN+rVV10 of a compound with moments on an open d shell can be several times too narrow.", "r²SCAN+rVV10 can choose the wrong magnetic order, or give one to a crystal that really has none."], "caution": "The crystal's structure or ground state is in some doubt; see the notes after the results.", "values": {"mean_charges_e": {"N": -1.13, "H": 0.31, "Mn": 1.53, "C": -0.66, "P": 3.22, "O": -1.35, "Cl": -0.76}, "charges_of_unlike_sites_e": {"H1": 0.49, "H2": 0.49, "H3": 0.49, "H4": 0.08, "H5": 0.61, "H6": 0.11, "H7": 0.61, "H8": 0.61, "H9": 0.09, "H10": 0.07, "H11": 0.61, "H12": 0.11, "H13": 0.12, "H14": 0.08, "H15": 0.09, "C1": -0.81, "C2": -0.35, "C3": -0.81, "O1": -1.54, "O2": -1.25, "O3": -1.26}, "mean_basin_volumes_Å3": {"N": 12.4, "H": 4.2, "Mn": 10.7, "C": 12.1, "P": 4.9, "O": 17.2, "Cl": 31.9}}, "structure": {"cell": {"a": 6.244, "b": 10.525, "c": 8.45, "beta": 98.76}, "sites": [["N", "2a", 0.1025, -0.0058, 0.4035], ["H", "2a", 0.0014, 0.9843, 0.2957], ["H", "2a", 0.024, 0.0483, 0.4793], ["H", "2a", 0.1251, 0.9027, 0.4479], ["H", "2a", 0.1165, 0.2971, 0.4461], ["H", "2a", 0.1903, 0.8929, -0.0057], ["H", "2a", 0.2152, 0.4053, 0.3104], ["H", "2a", 0.2392, 0.4922, 0.0096], ["H", "2a", 0.3601, 0.8335, 0.1255], ["H", "2a", 0.3332, 0.6957, 0.7217], ["H", "2a", 0.3984, 0.3291, 0.4666], ["H", "2a", 0.3942, 0.5508, 0.1527], ["H", "2a", 0.4055, 0.977, 0.3274], ["H", "2a", 0.4042, 0.0739, 0.4995], ["H", "2a", 0.4563, 0.6295, 0.9087], ["H", "2a", 0.4619, 0.7964, 0.8756], ["Mn", "2a", 0.0089, 0.1854, 0.8687], ["C", "2a", 0.2499, 0.3188, 0.3808], ["C", "2a", 0.3151, 0.049, 0.3824], ["C", "2a", 0.4675, 0.7033, 0.8202], ["P", "2a", 0.2814, 0.1883, 0.2519], ["O", "2a", 0.089, 0.1684, 0.1222], ["O", "2a", 0.2043, 0.8471, 0.0962], ["O", "2a", 0.2419, 0.546, 0.1045], ["Cl", "2a", 0.1898, 0.6956, 0.4193], ["Cl", "2a", 0.2537, 0.0158, 0.7949], ["Cl", "2a", 0.2832, 0.3585, 0.8253]], "relaxed_in": "r²SCAN+rVV10", "starting_structure": "a measured one from the Crystallography Open Database"}, "ground_state": {"method": "r²SCAN+rVV10", "program": "our DFT code", "energy_above_hull_meV_per_atom": 58, "magnetic_order": "ferromagnetic", "kind_of_order_is_decided_in_this_method": false}, "notes_on_the_results": {"notes": ["The remaining notes are on the crystal's structure and ground state.", "The magnetic order is undecided, since the lowest states are too close to rank with confidence.", "The gap depends on the order: in r²SCAN+rVV10 and on the same k-points, another state, with opposed spins and no net moment, has a gap that is 0.12 eV wider."]}, "run_times": {"this_property": ["Our DFT code, r²SCAN+rVV10 single point with Bader charges (54 atoms, 72 k-points, spin-polarised): 91 s on 16 vCPUs (AMD EPYC)."]}}